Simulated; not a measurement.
{"formula": "BaGa4O7", "space_group": "Pmn2_1", "property": "point defect", "of": {"defect": "O vacancy", "site": ["O", "4b", 0.1265, 0.7232, 0.8597]}, "method": {"name": "HSE06 supercell at one k-point, with the atoms held where r²SCAN left them after a search in PBEsol, and corrected for its size", "program": "VASP 6.6.1, with our DFT code for the band gap and the permittivities, and pydefect 0.10.1 for the correction", "known_error": "Seven anion vacancies' levels were 0.5 eV from measured ones on average."}, "notes": ["Only the nearest neighbours are listed, so longer bonds may be left out.", "The remaining notes are on the crystal's structure and ground state.", "The gap in r²SCAN is typically 20 to 30% too narrow, by our tests."], "caution": "Some of these results are doubtful; see the notes after them.", "values": {"host_band_gap_eV": 4.58, "stable_charges": [2, 0], "further_charges_may_be_stable": true, "transition_levels": [{"charges": "+2/0", "above_valence_band_eV": 2.79, "below_conduction_band_eV": 1.79}]}, "structure": {"cell": {"a": 13.109, "b": 5.237, "c": 4.985}, "sites": [["Ba", "2a", 0, 0.1772, 0], ["Ga", "4b", 0.1172, 0.6782, 0.4955], ["Ga", "4b", 0.249, 0.1871, 0.4841], ["O", "2a", 0, 0.8244, 0.3799], ["O", "4b", 0.1265, 0.7232, 0.8597], ["O", "4b", 0.1282, 0.3399, 0.4109], ["O", "4b", 0.2319, 0.8505, 0.3551]], "relaxed_in": "r²SCAN", "starting_structure": "a calculated one from the Alexandria database"}, "ground_state": {"method": "r²SCAN", "program": "our DFT code", "energy_above_hull_meV_per_atom": 37, "magnetic_order": "none"}, "notes_on_the_results": {"notes": ["Charges from +2 to 0 were calculated, in a supercell of 96 atoms whose images lie 10.5 Å apart. There, at one mean-value k-point, away from Γ, VASP relaxed ten defect structures with PBEsol, and then, with r²SCAN, the best at each charge that the defect held. A relaxation stops, often at its first step in the second functional, once it is predicted to gain under 4 meV more in the first or 8 meV in the second, and that gain is counted. One that runs out of steps may have up to 50 meV left. The size correction (after Kumagai and Oba) uses a static permittivity of 10.8 to 15.2 by axis. Of three sites it is on the one that is lowest at a charge of +2, by 1.66 and 1.75 eV in PBEsol. Its other charges were started only there, and on another site its levels may differ. Of the four sites that O has, only three were calculated.", "VASP then ran HSE06 on three of the defect's structures and on the perfect cell, with the atoms held. Those are the states that were stable in r²SCAN or might become so, and the hybrid hasn't tested any other charge. The valence-band top is the perfect cell's highest level, moved by r²SCAN's step from its k-point to the true top, and the gap of 4.6 eV is HSE06's by our DFT code.", "As the Fermi level rises through the gap, the defect's charge goes from +2 to 0. (+2/0) lies 2.79 eV above the valence-band top and 1.79 eV below the conduction-band bottom. It takes more than one electron at once (negative U), and there the charge +1 lies 0.88 eV higher. No negative state was found to be stable in the gap.", "Counting from the valence-band top, the study from r²SCAN's energies, in the same gap, has (+2/0) at 2.65 eV.", "At a charge of +2, one Ga atom nearby moves 1.1 Å away from the site, and then has 4 O at 1.79 to 1.99 Å, while one other Ga atom moves 0.9 Å away from the site. At a charge of 0, its 2 nearest Ga (at first 1.81 to 1.83 Å away) move about 0.3 Å inwards.", "No run was made at a negative charge, since the search stops where PBEsol shows no level of the defect's own for more electrons, so such a state isn't ruled out.", "HSE06 often makes so wide a gap too narrow, by a few tenths of an eV or, in the widest, by over 2 eV, so levels may lie further from one edge or both than is given, and one just inside the true gap may be missed.", "The remaining notes are on the crystal's structure and ground state.", "The crystal lies 37 meV per atom above another structure of this formula, one built by analogy with a form of BaFe₄O₇, in space group P6_3/m."]}, "run_times": {"this_property": ["Our DFT code, r²SCAN single point (24 atoms, 32 k-points): 17 s on 4 vCPUs (AMD EPYC).", "Our DFT code, HSE06 single point (24 atoms, 18 k-points): 84 s on 16 vCPUs (AMD EPYC).", "Our DFT code, r²SCAN single point with band energies (24 atoms, 64 k-points, bands at 4 k-points): 24 s on 4 vCPUs (AMD EPYC).", "Our DFT code, r²SCAN DFPT Γ-point phonons, permittivity and Born charges with their ground state (24 atoms, 32 k-points, further k-points of its own for the field's response): 2.0 min on 16 vCPUs (AMD EPYC).", "pydefect, finite-size charge corrections, 10 runs: 2 to 3 s each on 4 vCPUs (AMD EPYC), summing to 26 s.", "Its runs, timed or not, include those on the perfect crystal, and the semilocal search for the defect's structures."]}}